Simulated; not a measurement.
{"series": "Ions by the loss of Br from MOBr2, in the gas", "what_changes": "the central atom, M", "about": "These values are gathered from the members' own records, and the series may have further members that aren't given here. A pair of members is compared in the methods that have both. The methods disagree on it if two put it in opposite orders, each by more than any stated margin, and it's otherwise too close to tell if one is within that margin. Signs are counted likewise. A percentage is null where the mean size is within the margin. Agreement between methods doesn't show that they're right.", "quantities": [{"quantity": "the threshold at 0 K of dissociative attachment, with the electron on what is lost, in eV", "methods_and_checks": ["A threshold is the least energy that an electron has to bring for the parts at rest, with no barrier or resonance calculated, and a negative one means that the step gives out energy. Single points in PySCF, in a triple-zeta basis with diffuse functions (quadruple zeta for CCSD(T)), on ωB97X-D3(BJ) structures, with a shared spin–orbit shift and, unless the value is vertical, zero-point energy. A member may never have been made. Each ion has the lowest form that any start reached. Other isomers weren't searched for, and may lie lower. Thresholds of attachment aren't checked against measurements."], "members": [{"member": "e⁻ + TiOBr2 → TiOBr + Br⁻", "note": "ωB97M-V is 0.42 eV from CCSD(T) for this value, so the main value is unsure.", "ωB97M-V": 0.37, "PBE0-D3(BJ)": 0.55, "r²SCAN-D4": 0.78, "B2GP-PLYP-D3(BJ)": 0.85, "CCSD(T)": 0.79}, {"member": "e⁻ + ZrOBr2 → ZrOBr + Br⁻", "ωB97M-V": 1.16, "PBE0-D3(BJ)": 1.11, "r²SCAN-D4": 1.07, "B2GP-PLYP-D3(BJ)": 1.23, "CCSD(T)": 1.16}, {"member": "e⁻ + HfOBr2 → HfOBr + Br⁻", "ωB97M-V": 1.1, "PBE0-D3(BJ)": 1.01, "r²SCAN-D4": 1.03, "B2GP-PLYP-D3(BJ)": 1.11, "CCSD(T)": 1.06}, {"member": "e⁻ + VOBr2 → VOBr + Br⁻", "note": "ωB97M-V is 0.41 eV from CCSD(T) for this value, so the main value is unsure.", "ωB97M-V": -0.1, "PBE0-D3(BJ)": 0.09, "r²SCAN-D4": 0.56, "B2GP-PLYP-D3(BJ)": 0.42, "CCSD(T)": 0.31}, {"member": "e⁻ + NbOBr2 → NbOBr + Br⁻", "ωB97M-V": 0.82, "PBE0-D3(BJ)": 0.87, "r²SCAN-D4": 0.94, "B2GP-PLYP-D3(BJ)": 1.05, "CCSD(T)": 0.97}, {"member": "e⁻ + TaOBr2 → TaOBr + Br⁻", "note": "The methods disagree on the spin of TaOBr: the singlet is lower in ωB97M-V, by up to 0.04 eV. The relaxed TaOBr is taken as the triplet in every method.", "ωB97M-V": 1.3, "PBE0-D3(BJ)": 1.28, "r²SCAN-D4": 1.33, "B2GP-PLYP-D3(BJ)": 1.43, "CCSD(T)": 1.33}, {"member": "e⁻ + CrOBr2 → CrOBr + Br⁻", "note": "In the reference determinant of CCSD(T), CrOBr2 is a mixture of spins (⟨S²⟩ is 2.16, against 2.00 for a pure triplet), which makes CCSD(T) and B2GP-PLYP-D3(BJ) less sure. In the reference determinant of B2GP-PLYP-D3(BJ), CrOBr is a mixture of spins (⟨S²⟩ is 4.23, against 3.75 for a pure quartet), which makes B2GP-PLYP-D3(BJ) less sure.", "ωB97M-V": -0.39, "PBE0-D3(BJ)": -0.27, "r²SCAN-D4": -0.06, "B2GP-PLYP-D3(BJ)": 0.29, "CCSD(T)": -0.13}, {"member": "e⁻ + MoOBr2 → MoOBr + Br⁻", "ωB97M-V": 0.5, "PBE0-D3(BJ)": 0.54, "r²SCAN-D4": 0.55, "B2GP-PLYP-D3(BJ)": 0.67, "CCSD(T)": 0.5}, {"member": "e⁻ + WOBr2 → WOBr + Br⁻", "note": "The singlet of WOBr2 lies too close to its triplet to be sure of its spin.", "ωB97M-V": 0.76, "PBE0-D3(BJ)": 0.79, "r²SCAN-D4": 0.81, "B2GP-PLYP-D3(BJ)": 0.93, "CCSD(T)": 0.71}, {"member": "e⁻ + MnOBr2 → MnOBr + Br⁻", "note": "CCSD(T) is unsure, since its triples move it by 0.85 eV for this value. In the reference determinant of CCSD(T), MnOBr2 is a mixture of spins (⟨S²⟩ is 4.36, against 3.75 for a pure quartet), which makes CCSD(T) and B2GP-PLYP-D3(BJ) less sure. Its own record has more doubts.", "ωB97M-V": -1.21, "PBE0-D3(BJ)": -0.99, "r²SCAN-D4": -0.33, "B2GP-PLYP-D3(BJ)": -1.47, "CCSD(T)": -0.91}, {"member": "e⁻ + FeOBr2 → FeOBr + Br⁻", "note": "The double hybrid lies 0.76 eV outside the other functionals' range for this value. Either side may be wrong, as where one determinant describes a species badly. In the reference determinant of B2GP-PLYP-D3(BJ), FeOBr2 is a mixture of spins (⟨S²⟩ is 6.63, against 6.00 for a pure quintet), which makes B2GP-PLYP-D3(BJ) less sure.", "ωB97M-V": -1.7, "PBE0-D3(BJ)": -1.47, "r²SCAN-D4": -0.94, "B2GP-PLYP-D3(BJ)": -2.47, "CCSD(T)": -1.53}, {"member": "e⁻ + RuOBr2 → RuOBr + Br⁻", "note": "The methods disagree on the spin of RuOBr2: the triplet is lower in r²SCAN-D4, by up to 0.03 eV. The relaxed RuOBr2 is taken as the singlet in every method. The methods disagree on the spin of RuOBr: the doublet is lower in ωB97M-V, by up to 0.02 eV. The relaxed RuOBr is taken as the quartet in every method. Its own record has more doubts.", "ωB97M-V": -0.37, "PBE0-D3(BJ)": -0.3, "r²SCAN-D4": -0.19, "B2GP-PLYP-D3(BJ)": 0.08, "CCSD(T)": -0.16}, {"member": "e⁻ + CoOBr2 → CoOBr + Br⁻", "note": "The double hybrid lies 0.68 eV outside the other functionals' range for this value. Either side may be wrong, as where one determinant describes a species badly.", "ωB97M-V": -2.21, "PBE0-D3(BJ)": -1.94, "r²SCAN-D4": -1.34, "B2GP-PLYP-D3(BJ)": -2.89, "CCSD(T)": -1.89}, {"member": "e⁻ + RhOBr2 → RhOBr + Br⁻", "ωB97M-V": -1.11, "PBE0-D3(BJ)": -0.81, "r²SCAN-D4": -0.54, "B2GP-PLYP-D3(BJ)": -0.64, "CCSD(T)": -0.8}, {"member": "e⁻ + IrOBr2 → IrOBr + Br⁻", "note": "In the reference determinant of CCSD(T), IrOBr is a mixture of spins (⟨S²⟩ is 0.41, against 0.00 for a pure singlet), which makes CCSD(T) less sure.", "ωB97M-V": -0.72, "PBE0-D3(BJ)": -0.46, "r²SCAN-D4": -0.43, "B2GP-PLYP-D3(BJ)": -0.64, "CCSD(T)": -0.84}, {"member": "e⁻ + PtOBr2 → PtOBr + Br⁻", "note": "The methods disagree on the spin of PtOBr2: the singlet is lower in B2GP-PLYP-D3(BJ), by up to 0.18 eV. The relaxed PtOBr2 is taken as the triplet in every method. The methods disagree on the spin of PtOBr: the quartet is lower in ωB97M-V, by up to 0.02 eV. The relaxed PtOBr is taken as the doublet in every method. Its own record has more doubts.", "ωB97M-V": -1.61, "PBE0-D3(BJ)": -1.39, "r²SCAN-D4": -1.33, "B2GP-PLYP-D3(BJ)": -1.36, "CCSD(T)": -1.64}, {"member": "e⁻ + COBr2 → COBr + Br⁻", "ωB97M-V": -0.95, "PBE0-D3(BJ)": -0.76, "r²SCAN-D4": -0.82, "B2GP-PLYP-D3(BJ)": -0.9, "CCSD(T)": -0.95}, {"member": "e⁻ + SiOBr2 → SiOBr + Br⁻", "ωB97M-V": 0.25, "PBE0-D3(BJ)": 0.25, "r²SCAN-D4": 0.18, "B2GP-PLYP-D3(BJ)": 0.27, "CCSD(T)": 0.25}, {"member": "e⁻ + GeOBr2 → GeOBr + Br⁻", "ωB97M-V": -0.63, "PBE0-D3(BJ)": -0.55, "r²SCAN-D4": -0.61, "B2GP-PLYP-D3(BJ)": -0.3, "CCSD(T)": -0.5}, {"member": "e⁻ + SnOBr2 → SnOBr + Br⁻", "ωB97M-V": -1.06, "PBE0-D3(BJ)": -0.96, "r²SCAN-D4": -0.92, "B2GP-PLYP-D3(BJ)": -0.77, "CCSD(T)": -0.8}, {"member": "e⁻ + POBr2 → POBr + Br⁻", "ωB97M-V": -2.29, "PBE0-D3(BJ)": -1.93, "r²SCAN-D4": -1.9, "B2GP-PLYP-D3(BJ)": -2.17, "CCSD(T)": -2.29}, {"member": "e⁻ + AsOBr2 → AsOBr + Br⁻", "ωB97M-V": -2.5, "PBE0-D3(BJ)": -2.22, "r²SCAN-D4": -2.22, "B2GP-PLYP-D3(BJ)": -2.58, "CCSD(T)": -2.57}, {"member": "e⁻ + SbOBr2 → SbOBr + Br⁻", "ωB97M-V": -2.03, "PBE0-D3(BJ)": -1.86, "r²SCAN-D4": -1.94, "B2GP-PLYP-D3(BJ)": -2.26, "CCSD(T)": -2.27}, {"member": "e⁻ + SOBr2 → SOBr + Br⁻", "ωB97M-V": -1.73, "PBE0-D3(BJ)": -1.61, "r²SCAN-D4": -1.6, "B2GP-PLYP-D3(BJ)": -1.66, "CCSD(T)": -1.69}, {"member": "e⁻ + SeOBr2 → SeOBr + Br⁻", "ωB97M-V": -1.71, "PBE0-D3(BJ)": -1.54, "r²SCAN-D4": -1.53, "B2GP-PLYP-D3(BJ)": -1.54, "CCSD(T)": -1.6}, {"member": "e⁻ + TeOBr2 → TeOBr + Br⁻", "ωB97M-V": -1.29, "PBE0-D3(BJ)": -1.16, "r²SCAN-D4": -1.18, "B2GP-PLYP-D3(BJ)": -1.12, "CCSD(T)": -1.19}], "agreement": {"margin": 0.05, "all methods": {"on_each_member's_sign": {"agree": 23, "disagree": 3}, "on_each_pair's_order": {"agree": 287, "disagree": 26, "too_close_to_tell": 12}}, "PBE0-D3(BJ) against ωB97M-V": {"on_each_member's_sign": {"agree": 25, "disagree": 1}, "on_each_pair's_order": {"agree": 315, "disagree": 1, "too_close_to_tell": 9}, "mean_difference": 0.139, "mean_absolute_difference_as_percent_of_the_mean_size": 13.2, "mean_absolute_difference_in_changes_between_members_as_percent_of_their_mean_size": 9.8}, "r²SCAN-D4 against ωB97M-V": {"on_each_member's_sign": {"agree": 25, "disagree": 1}, "on_each_pair's_order": {"agree": 299, "disagree": 15, "too_close_to_tell": 11}, "mean_difference": 0.258, "mean_absolute_difference_as_percent_of_the_mean_size": 24.0, "mean_absolute_difference_in_changes_between_members_as_percent_of_their_mean_size": 22.8}, "B2GP-PLYP-D3(BJ) against ωB97M-V": {"on_each_member's_sign": {"agree": 23, "disagree": 3}, "on_each_pair's_order": {"agree": 307, "disagree": 11, "too_close_to_tell": 7}, "mean_difference": 0.112, "mean_absolute_difference_as_percent_of_the_mean_size": 23.3, "mean_absolute_difference_in_changes_between_members_as_percent_of_their_mean_size": 26.0}, "CCSD(T) against ωB97M-V": {"on_each_member's_sign": {"agree": 25, "disagree": 1}, "on_each_pair's_order": {"agree": 307, "disagree": 7, "too_close_to_tell": 11}, "mean_difference": 0.103, "mean_absolute_difference_as_percent_of_the_mean_size": 12.6, "mean_absolute_difference_in_changes_between_members_as_percent_of_their_mean_size": 14.3}}}, {"quantity": "the threshold at 0 K of dissociative ionisation, in eV", "methods_and_checks": ["A threshold is the least energy that an electron has to bring for the parts at rest, with no barrier or resonance calculated, and a negative one means that the step gives out energy. Single points in PySCF, in a triple-zeta basis with diffuse functions (quadruple zeta for CCSD(T)), on ωB97X-D3(BJ) structures, with a shared spin–orbit shift and, unless the value is vertical, zero-point energy. A member may never have been made. Each ion has the lowest form that any start reached. Other isomers weren't searched for, and may lie lower. The check that follows covers only the members that are marked as within it. On 16 measured thresholds of dissociative ionisation (of halomethanes, three hydrides and three carbonyls), ωB97M-V is off by a mean of 0.25 eV (2.1%), which passes the limit of 3% that was set beforehand, as do its trends."], "members": [{"member": "e⁻ + TiOBr2 → TiOBr⁺ + Br + 2 e⁻", "ωB97M-V": 11.76, "PBE0-D3(BJ)": 11.84, "r²SCAN-D4": 11.88, "B2GP-PLYP-D3(BJ)": 11.81, "CCSD(T)": 11.86}, {"member": "e⁻ + ZrOBr2 → ZrOBr⁺ + Br + 2 e⁻", "ωB97M-V": 11.5, "PBE0-D3(BJ)": 11.53, "r²SCAN-D4": 11.56, "B2GP-PLYP-D3(BJ)": 11.57, "CCSD(T)": 11.55}, {"member": "e⁻ + HfOBr2 → HfOBr⁺ + Br + 2 e⁻", "ωB97M-V": 11.89, "PBE0-D3(BJ)": 11.89, "r²SCAN-D4": 11.98, "B2GP-PLYP-D3(BJ)": 11.91, "CCSD(T)": 11.89}, {"member": "e⁻ + VOBr2 → VOBr⁺ + Br + 2 e⁻", "ωB97M-V": 11.97, "PBE0-D3(BJ)": 12.08, "r²SCAN-D4": 12.2, "B2GP-PLYP-D3(BJ)": 12.06, "CCSD(T)": 12.17}, {"member": "e⁻ + NbOBr2 → NbOBr⁺ + Br + 2 e⁻", "ωB97M-V": 11.89, "PBE0-D3(BJ)": 11.97, "r²SCAN-D4": 12.06, "B2GP-PLYP-D3(BJ)": 11.97, "CCSD(T)": 11.99}, {"member": "e⁻ + TaOBr2 → TaOBr⁺ + Br + 2 e⁻", "ωB97M-V": 12.39, "PBE0-D3(BJ)": 12.39, "r²SCAN-D4": 12.48, "B2GP-PLYP-D3(BJ)": 12.39, "CCSD(T)": 12.38}, {"member": "e⁻ + CrOBr2 → CrOBr⁺ + Br + 2 e⁻", "note": "The methods disagree on the spin of CrOBr⁺: the singlet is lower in B2GP-PLYP-D3(BJ), by up to 0.43 eV. The relaxed CrOBr⁺ is taken as the triplet in every method. In the reference determinant of CCSD(T), CrOBr2 is a mixture of spins (⟨S²⟩ is 2.16, against 2.00 for a pure triplet), which makes CCSD(T) and B2GP-PLYP-D3(BJ) less sure. Its own record has more doubts.", "ωB97M-V": 12.03, "PBE0-D3(BJ)": 12.13, "r²SCAN-D4": 12.27, "B2GP-PLYP-D3(BJ)": 12.45, "CCSD(T)": 12.16}, {"member": "e⁻ + MoOBr2 → MoOBr⁺ + Br + 2 e⁻", "ωB97M-V": 11.89, "PBE0-D3(BJ)": 12.01, "r²SCAN-D4": 12.11, "B2GP-PLYP-D3(BJ)": 11.99, "CCSD(T)": 11.98}, {"member": "e⁻ + WOBr2 → WOBr⁺ + Br + 2 e⁻", "note": "The singlet of WOBr2 lies too close to its triplet to be sure of its spin.", "ωB97M-V": 12.41, "PBE0-D3(BJ)": 12.45, "r²SCAN-D4": 12.47, "B2GP-PLYP-D3(BJ)": 12.41, "CCSD(T)": 12.37}, {"member": "e⁻ + MnOBr2 → MnOBr⁺ (rearranged) + Br + 2 e⁻", "note": "MnOBr⁺ has 1 new O–Br contact at a bonding distance (1.83 Å). So this value isn't comparable with an intact ion's. CCSD(T) is unsure, since its triples move it by 0.87 eV for this value. In the reference determinant of CCSD(T), MnOBr2 is a mixture of spins (⟨S²⟩ is 4.36, against 3.75 for a pure quartet), which makes CCSD(T) and B2GP-PLYP-D3(BJ) less sure.", "ωB97M-V": 11.51, "PBE0-D3(BJ)": 11.82, "r²SCAN-D4": 12.72, "B2GP-PLYP-D3(BJ)": 11.18, "CCSD(T)": 11.85}, {"member": "e⁻ + FeOBr2 → FeOBr⁺ + Br + 2 e⁻", "note": "In the reference determinant of B2GP-PLYP-D3(BJ), FeOBr2 is a mixture of spins (⟨S²⟩ is 6.63, against 6.00 for a pure quintet), which makes B2GP-PLYP-D3(BJ) less sure. In the reference determinant of CCSD(T), FeOBr⁺ is a mixture of spins (⟨S²⟩ is 6.54, against 6.00 for a pure quintet), which makes CCSD(T) and B2GP-PLYP-D3(BJ) less sure.", "ωB97M-V": 11.82, "PBE0-D3(BJ)": 11.92, "r²SCAN-D4": 12.05, "B2GP-PLYP-D3(BJ)": 11.81, "CCSD(T)": 11.87}, {"member": "e⁻ + RuOBr2 → RuOBr⁺ + Br + 2 e⁻", "note": "The methods disagree on the spin of RuOBr2: the triplet is lower in r²SCAN-D4, by up to 0.03 eV. The relaxed RuOBr2 is taken as the singlet in every method. The methods disagree on the spin of RuOBr⁺: the quintet is lower in r²SCAN-D4, by up to 0.07 eV. The relaxed RuOBr⁺ is taken as the singlet in every method. Its own record has more doubts.", "ωB97M-V": 11.85, "PBE0-D3(BJ)": 12.1, "r²SCAN-D4": 12.37, "B2GP-PLYP-D3(BJ)": 12.01, "CCSD(T)": 11.95}, {"member": "e⁻ + CoOBr2 → CoOBr⁺ (rearranged) + Br + 2 e⁻", "note": "CoOBr⁺ has 1 new O–Br contact at a bonding distance (1.81 Å). So this value isn't comparable with an intact ion's. ωB97M-V is 0.80 eV from CCSD(T) for this value, so the main value is unsure. CCSD(T) is unsure, since its triples move it by 0.90 eV for this value.", "ωB97M-V": 10.98, "PBE0-D3(BJ)": 11.46, "r²SCAN-D4": 12.59, "B2GP-PLYP-D3(BJ)": 10.94, "CCSD(T)": 11.78}, {"member": "e⁻ + RhOBr2 → RhOBr⁺ + Br + 2 e⁻", "note": "The doublet of RhOBr⁺ lies too close to its quartet to be sure of its spin.", "ωB97M-V": 11.93, "PBE0-D3(BJ)": 12.1, "r²SCAN-D4": 12.23, "B2GP-PLYP-D3(BJ)": 12.38, "CCSD(T)": 12.22}, {"member": "e⁻ + IrOBr2 → IrOBr⁺ + Br + 2 e⁻", "note": "In the reference determinant of CCSD(T), IrOBr⁺ is a mixture of spins (⟨S²⟩ is 0.95, against 0.75 for a pure doublet), which makes CCSD(T) and B2GP-PLYP-D3(BJ) less sure.", "ωB97M-V": 12.33, "PBE0-D3(BJ)": 12.48, "r²SCAN-D4": 12.53, "B2GP-PLYP-D3(BJ)": 12.51, "CCSD(T)": 12.28}, {"member": "e⁻ + PtOBr2 → PtOBr⁺ + Br + 2 e⁻", "note": "The methods disagree on the spin of PtOBr2: the singlet is lower in B2GP-PLYP-D3(BJ), by up to 0.18 eV. The relaxed PtOBr2 is taken as the triplet in every method.", "ωB97M-V": 11.83, "PBE0-D3(BJ)": 11.97, "r²SCAN-D4": 12.08, "B2GP-PLYP-D3(BJ)": 11.95, "CCSD(T)": 11.84}, {"member": "e⁻ + COBr2 → COBr⁺ + Br + 2 e⁻", "ωB97M-V": 10.61, "PBE0-D3(BJ)": 10.86, "r²SCAN-D4": 10.91, "B2GP-PLYP-D3(BJ)": 10.61, "CCSD(T)": 10.62}, {"member": "e⁻ + SiOBr2 → SiOBr⁺ + Br + 2 e⁻", "ωB97M-V": 12.53, "PBE0-D3(BJ)": 12.7, "r²SCAN-D4": 12.68, "B2GP-PLYP-D3(BJ)": 12.51, "CCSD(T)": 12.53}, {"member": "e⁻ + GeOBr2 → GeOBr⁺ (rearranged) + Br + 2 e⁻", "note": "GeOBr⁺ has 1 new O–Br contact at a bonding distance (1.85 Å). So this value isn't comparable with an intact ion's.", "ωB97M-V": 11.32, "PBE0-D3(BJ)": 11.66, "r²SCAN-D4": 11.89, "B2GP-PLYP-D3(BJ)": 11.7, "CCSD(T)": 11.67}, {"member": "e⁻ + SnOBr2 → SnOBr⁺ (rearranged) + Br + 2 e⁻", "note": "SnOBr⁺ has 1 new O–Br contact at a bonding distance (1.84 Å). So this value isn't comparable with an intact ion's.", "ωB97M-V": 10.44, "PBE0-D3(BJ)": 10.66, "r²SCAN-D4": 10.87, "B2GP-PLYP-D3(BJ)": 10.67, "CCSD(T)": 10.66}, {"member": "e⁻ + POBr2 → POBr⁺ + Br + 2 e⁻", "ωB97M-V": 11.62, "PBE0-D3(BJ)": 11.89, "r²SCAN-D4": 11.88, "B2GP-PLYP-D3(BJ)": 11.66, "CCSD(T)": 11.65}, {"member": "e⁻ + AsOBr2 → AsOBr⁺ + Br + 2 e⁻", "ωB97M-V": 11.13, "PBE0-D3(BJ)": 11.36, "r²SCAN-D4": 11.43, "B2GP-PLYP-D3(BJ)": 11.28, "CCSD(T)": 11.26}, {"member": "e⁻ + SbOBr2 → SbOBr⁺ + Br + 2 e⁻", "ωB97M-V": 10.92, "PBE0-D3(BJ)": 11.04, "r²SCAN-D4": 11.07, "B2GP-PLYP-D3(BJ)": 10.92, "CCSD(T)": 10.91}, {"member": "e⁻ + SOBr2 → SOBr⁺ + Br + 2 e⁻", "ωB97M-V": 10.88, "PBE0-D3(BJ)": 11.14, "r²SCAN-D4": 11.16, "B2GP-PLYP-D3(BJ)": 10.91, "CCSD(T)": 10.88}, {"member": "e⁻ + SeOBr2 → SeOBr⁺ + Br + 2 e⁻", "ωB97M-V": 10.94, "PBE0-D3(BJ)": 11.16, "r²SCAN-D4": 11.16, "B2GP-PLYP-D3(BJ)": 10.92, "CCSD(T)": 10.9}, {"member": "e⁻ + TeOBr2 → TeOBr⁺ + Br + 2 e⁻", "ωB97M-V": 11.01, "PBE0-D3(BJ)": 11.17, "r²SCAN-D4": 11.16, "B2GP-PLYP-D3(BJ)": 10.92, "CCSD(T)": 10.92}], "agreement": {"margin": 0.05, "all methods": {"on_each_member's_sign": {"agree": 26, "disagree": 0}, "on_each_pair's_order": {"agree": 239, "disagree": 45, "too_close_to_tell": 41}}, "PBE0-D3(BJ) against ωB97M-V": {"on_each_member's_sign": {"agree": 26, "disagree": 0}, "on_each_pair's_order": {"agree": 284, "disagree": 4, "too_close_to_tell": 37}, "mean_difference": 0.169, "mean_absolute_difference_as_percent_of_the_mean_size": 1.5, "mean_absolute_difference_in_changes_between_members_as_percent_of_their_mean_size": 19.0}, "r²SCAN-D4 against ωB97M-V": {"on_each_member's_sign": {"agree": 26, "disagree": 0}, "on_each_pair's_order": {"agree": 255, "disagree": 38, "too_close_to_tell": 32}, "mean_difference": 0.323, "mean_absolute_difference_as_percent_of_the_mean_size": 2.8, "mean_absolute_difference_in_changes_between_members_as_percent_of_their_mean_size": 44.5}, "B2GP-PLYP-D3(BJ) against ωB97M-V": {"on_each_member's_sign": {"agree": 26, "disagree": 0}, "on_each_pair's_order": {"agree": 283, "disagree": 7, "too_close_to_tell": 35}, "mean_difference": 0.0792, "mean_absolute_difference_as_percent_of_the_mean_size": 1.0, "mean_absolute_difference_in_changes_between_members_as_percent_of_their_mean_size": 25.9}, "CCSD(T) against ωB97M-V": {"on_each_member's_sign": {"agree": 26, "disagree": 0}, "on_each_pair's_order": {"agree": 283, "disagree": 7, "too_close_to_tell": 35}, "mean_difference": 0.106, "mean_absolute_difference_as_percent_of_the_mean_size": 1.1, "mean_absolute_difference_in_changes_between_members_as_percent_of_their_mean_size": 26.9}}}, {"quantity": "the threshold at 0 K of dissociative attachment, with the electron on what remains, in eV", "methods_and_checks": ["A threshold is the least energy that an electron has to bring for the parts at rest, with no barrier or resonance calculated, and a negative one means that the step gives out energy. Single points in PySCF, in a triple-zeta basis with diffuse functions (quadruple zeta for CCSD(T)), on ωB97X-D3(BJ) structures, with a shared spin–orbit shift and, unless the value is vertical, zero-point energy. A member may never have been made. Each ion has the lowest form that any start reached. Other isomers weren't searched for, and may lie lower. Thresholds of attachment aren't checked against measurements."], "members": [{"member": "e⁻ + TiOBr2 → TiOBr⁻ + Br", "ωB97M-V": 2.13, "PBE0-D3(BJ)": 2.22, "r²SCAN-D4": 2.44, "B2GP-PLYP-D3(BJ)": 2.59, "CCSD(T)": 2.47}, {"member": "e⁻ + ZrOBr2 → ZrOBr⁻ + Br", "note": "In ωB97M-V, ZrOBr⁻ is a mixture of spins (⟨S²⟩ is 0.29, against 0.00 for a pure singlet), and no energy is corrected for that.", "ωB97M-V": 2.81, "PBE0-D3(BJ)": 2.86, "r²SCAN-D4": 2.91, "B2GP-PLYP-D3(BJ)": 2.97, "CCSD(T)": 2.68}, {"member": "e⁻ + HfOBr2 → HfOBr⁻ + Br", "ωB97M-V": 2.29, "PBE0-D3(BJ)": 2.45, "r²SCAN-D4": 2.69, "B2GP-PLYP-D3(BJ)": 2.41, "CCSD(T)": 2.16}, {"member": "e⁻ + VOBr2 → VOBr⁻ + Br", "note": "ωB97M-V is 0.38 eV from CCSD(T) for this value, so the main value is unsure. CCSD(T) is unsure, since its triples move it by 0.65 eV for this value.", "ωB97M-V": 1.39, "PBE0-D3(BJ)": 1.49, "r²SCAN-D4": 1.88, "B2GP-PLYP-D3(BJ)": 1.97, "CCSD(T)": 1.77}, {"member": "e⁻ + NbOBr2 → NbOBr⁻ + Br", "ωB97M-V": 2.37, "PBE0-D3(BJ)": 2.4, "r²SCAN-D4": 2.56, "B2GP-PLYP-D3(BJ)": 2.64, "CCSD(T)": 2.45}, {"member": "e⁻ + TaOBr2 → TaOBr⁻ + Br", "note": "The spin–orbit shift, which is only rough for a transition metal's ions, is 0.32 eV for this value.", "ωB97M-V": 2.57, "PBE0-D3(BJ)": 2.8, "r²SCAN-D4": 2.88, "B2GP-PLYP-D3(BJ)": 2.81, "CCSD(T)": 2.58}, {"member": "e⁻ + CrOBr2 → CrOBr⁻ + Br", "note": "ωB97M-V is 0.43 eV from CCSD(T) for this value, so the main value is unsure. CCSD(T) is unsure, since its triples move it by 0.79 eV for this value. Its own record has more doubts.", "ωB97M-V": 0.8, "PBE0-D3(BJ)": 0.98, "r²SCAN-D4": 1.35, "B2GP-PLYP-D3(BJ)": 1.25, "CCSD(T)": 1.23}, {"member": "e⁻ + MoOBr2 → MoOBr⁻ + Br", "note": "The methods disagree on the spin of MoOBr⁻: the quintet is lower in PBE0-D3(BJ) and r²SCAN-D4, by up to 0.18 eV. The relaxed MoOBr⁻ is taken as the triplet in every method.", "ωB97M-V": 2.16, "PBE0-D3(BJ)": 2.47, "r²SCAN-D4": 2.58, "B2GP-PLYP-D3(BJ)": 2.41, "CCSD(T)": 2.21}, {"member": "e⁻ + WOBr2 → WOBr⁻ + Br", "note": "The methods disagree on the spin of WOBr⁻: the singlet is lower in r²SCAN-D4, by up to 0.06 eV. The relaxed WOBr⁻ is taken as the triplet in every method. The singlet of WOBr2 lies too close to its triplet to be sure of its spin.", "ωB97M-V": 2.0, "PBE0-D3(BJ)": 2.37, "r²SCAN-D4": 2.61, "B2GP-PLYP-D3(BJ)": 2.29, "CCSD(T)": 2.05}, {"member": "e⁻ + MnOBr2 → MnOBr⁻ + Br", "note": "In the reference determinant of CCSD(T), MnOBr2 is a mixture of spins (⟨S²⟩ is 4.36, against 3.75 for a pure quartet), which makes CCSD(T) and B2GP-PLYP-D3(BJ) less sure.", "ωB97M-V": -0.66, "PBE0-D3(BJ)": -0.39, "r²SCAN-D4": 0.2, "B2GP-PLYP-D3(BJ)": -1.13, "CCSD(T)": -0.49}, {"member": "e⁻ + FeOBr2 → FeOBr⁻ + Br", "note": "ωB97M-V is 0.52 eV from CCSD(T) for this value, so the main value is unsure. In the reference determinant of B2GP-PLYP-D3(BJ), FeOBr2 is a mixture of spins (⟨S²⟩ is 6.63, against 6.00 for a pure quintet), which makes B2GP-PLYP-D3(BJ) less sure.", "ωB97M-V": -1.27, "PBE0-D3(BJ)": -0.79, "r²SCAN-D4": -0.12, "B2GP-PLYP-D3(BJ)": -1.71, "CCSD(T)": -0.76}, {"member": "e⁻ + RuOBr2 → RuOBr⁻ + Br", "note": "The methods disagree on the spin of RuOBr2: the triplet is lower in r²SCAN-D4, by up to 0.03 eV. The relaxed RuOBr2 is taken as the singlet in every method. CCSD(T) is unsure, since its triples move it by 0.67 eV for this value. Its own record has more doubts.", "ωB97M-V": 0.29, "PBE0-D3(BJ)": 0.47, "r²SCAN-D4": 0.74, "B2GP-PLYP-D3(BJ)": 0.89, "CCSD(T)": 0.55}, {"member": "e⁻ + CoOBr2 → CoOBr⁻ + Br", "note": "ωB97M-V is 0.49 eV from CCSD(T) for this value, so the main value is unsure.", "ωB97M-V": -1.96, "PBE0-D3(BJ)": -1.4, "r²SCAN-D4": -0.66, "B2GP-PLYP-D3(BJ)": -2.21, "CCSD(T)": -1.46}, {"member": "e⁻ + RhOBr2 → RhOBr⁻ + Br", "note": "ωB97M-V is 0.45 eV from CCSD(T) for this value, so the main value is unsure.", "ωB97M-V": -0.94, "PBE0-D3(BJ)": -0.47, "r²SCAN-D4": 0.01, "B2GP-PLYP-D3(BJ)": -0.25, "CCSD(T)": -0.5}, {"member": "e⁻ + IrOBr2 → IrOBr⁻ + Br", "note": "The spin–orbit shift, which is only rough for a transition metal's ions, is 0.36 eV for this value. The quartet of IrOBr⁻ lies too close to its doublet to be sure of its spin. Its own record has more doubts.", "ωB97M-V": -0.22, "PBE0-D3(BJ)": 0.12, "r²SCAN-D4": 0.29, "B2GP-PLYP-D3(BJ)": 0.17, "CCSD(T)": -0.21}, {"member": "e⁻ + PtOBr2 → PtOBr⁻ + Br", "note": "The methods disagree on the spin of PtOBr2: the singlet is lower in B2GP-PLYP-D3(BJ), by up to 0.18 eV. The relaxed PtOBr2 is taken as the triplet in every method.", "ωB97M-V": -1.96, "PBE0-D3(BJ)": -1.6, "r²SCAN-D4": -1.38, "B2GP-PLYP-D3(BJ)": -1.86, "CCSD(T)": -1.92}, {"member": "e⁻ + COBr2 → COBr⁻ (as loosely held pieces) + Br", "note": "COBr⁻ has 1 stretched or broken C–Br bond (3.31 Å). Without the long bond, its pieces are CO (Hirshfeld charge -0.12) and Br (Hirshfeld charge -0.88). So this value isn't comparable with an intact ion's.", "ωB97M-V": -1.23, "PBE0-D3(BJ)": -0.7, "r²SCAN-D4": -0.66, "B2GP-PLYP-D3(BJ)": -1.11, "CCSD(T)": -1.24}, {"member": "e⁻ + SiOBr2 → SiOBr⁻ + Br", "ωB97M-V": 0.16, "PBE0-D3(BJ)": 0.39, "r²SCAN-D4": 0.49, "B2GP-PLYP-D3(BJ)": 0.31, "CCSD(T)": 0.23}, {"member": "e⁻ + GeOBr2 → GeOBr⁻ + Br", "ωB97M-V": -0.97, "PBE0-D3(BJ)": -0.68, "r²SCAN-D4": -0.64, "B2GP-PLYP-D3(BJ)": -0.79, "CCSD(T)": -0.85}, {"member": "e⁻ + SnOBr2 → SnOBr⁻ + Br", "ωB97M-V": -1.05, "PBE0-D3(BJ)": -0.83, "r²SCAN-D4": -0.8, "B2GP-PLYP-D3(BJ)": -1.0, "CCSD(T)": -1.01}, {"member": "e⁻ + POBr2 → POBr⁻ + Br", "ωB97M-V": -0.53, "PBE0-D3(BJ)": -0.29, "r²SCAN-D4": -0.21, "B2GP-PLYP-D3(BJ)": -0.46, "CCSD(T)": -0.53}, {"member": "e⁻ + AsOBr2 → AsOBr⁻ + Br", "ωB97M-V": -1.1, "PBE0-D3(BJ)": -0.84, "r²SCAN-D4": -0.77, "B2GP-PLYP-D3(BJ)": -1.13, "CCSD(T)": -1.08}, {"member": "e⁻ + SbOBr2 → SbOBr⁻ + Br", "ωB97M-V": -0.85, "PBE0-D3(BJ)": -0.65, "r²SCAN-D4": -0.66, "B2GP-PLYP-D3(BJ)": -0.96, "CCSD(T)": -0.95}, {"member": "e⁻ + SOBr2 → SOBr⁻ + Br", "note": "The singlet of SOBr⁻ lies too close to its triplet to be sure of its spin.", "ωB97M-V": -0.52, "PBE0-D3(BJ)": -0.27, "r²SCAN-D4": -0.23, "B2GP-PLYP-D3(BJ)": -0.5, "CCSD(T)": -0.49}, {"member": "e⁻ + SeOBr2 → SeOBr⁻ + Br", "note": "The singlet of SeOBr⁻ lies too close to its triplet to be sure of its spin.", "ωB97M-V": -0.74, "PBE0-D3(BJ)": -0.44, "r²SCAN-D4": -0.38, "B2GP-PLYP-D3(BJ)": -0.61, "CCSD(T)": -0.58}, {"member": "e⁻ + TeOBr2 → TeOBr⁻ + Br", "note": "The methods disagree on the spin of TeOBr⁻: the triplet is lower in r²SCAN-D4, by up to 0.09 eV. The relaxed TeOBr⁻ is taken as the singlet in every method.", "ωB97M-V": -0.35, "PBE0-D3(BJ)": -0.07, "r²SCAN-D4": 0.04, "B2GP-PLYP-D3(BJ)": -0.18, "CCSD(T)": -0.24}], "agreement": {"margin": 0.05, "all methods": {"on_each_member's_sign": {"agree": 22, "disagree": 2, "too_close_to_tell": 2}, "on_each_pair's_order": {"agree": 275, "disagree": 31, "too_close_to_tell": 19}}, "PBE0-D3(BJ) against ωB97M-V": {"on_each_member's_sign": {"agree": 25, "disagree": 1}, "on_each_pair's_order": {"agree": 304, "disagree": 5, "too_close_to_tell": 16}, "mean_difference": 0.268, "mean_absolute_difference_as_percent_of_the_mean_size": 20.9, "mean_absolute_difference_in_changes_between_members_as_percent_of_their_mean_size": 9.0}, "r²SCAN-D4 against ωB97M-V": {"on_each_member's_sign": {"agree": 22, "disagree": 2, "too_close_to_tell": 2}, "on_each_pair's_order": {"agree": 288, "disagree": 20, "too_close_to_tell": 17}, "mean_difference": 0.482, "mean_absolute_difference_as_percent_of_the_mean_size": 37.6, "mean_absolute_difference_in_changes_between_members_as_percent_of_their_mean_size": 17.6}, "B2GP-PLYP-D3(BJ) against ωB97M-V": {"on_each_member's_sign": {"agree": 25, "disagree": 1}, "on_each_pair's_order": {"agree": 302, "disagree": 11, "too_close_to_tell": 12}, "mean_difference": 0.161, "mean_absolute_difference_as_percent_of_the_mean_size": 20.4, "mean_absolute_difference_in_changes_between_members_as_percent_of_their_mean_size": 18.3}, "CCSD(T) against ωB97M-V": {"on_each_member's_sign": {"agree": 26, "disagree": 0}, "on_each_pair's_order": {"agree": 302, "disagree": 8, "too_close_to_tell": 15}, "mean_difference": 0.133, "mean_absolute_difference_as_percent_of_the_mean_size": 12.6, "mean_absolute_difference_in_changes_between_members_as_percent_of_their_mean_size": 12.2}}}]}